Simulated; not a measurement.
{"formula": "Ti2NiGa3", "space_group": "Pmm2", "property": "Bader charges", "method": {"name": "r²SCAN, with Bader's analysis of the density", "program": "our DFT code", "known_error": "In our tests on over 100 crystals, our DFT code's and VASP's mean charges of an element differed by 0.01 e in the median, and by about 0.3 e at most, in perchlorates, where our DFT code's match a calculation with all the electrons."}, "notes": ["Sites are numbered by element in the order of the structure's list, and are given only where an element's atoms differ by 0.05 e or more.", "A Bader charge is not an oxidation state: in a salt it's usually smaller, and in an alloy it also counts how the atoms share the space.", "Our own script averages the atoms' charges, and gives any maximum of the density on a bond between two like atoms of a non-metal or metalloid to those atoms.", "Electrons between the atoms, as in an electride, count as an atom's unless the density has a maximum there."], "structure": {"cell": {"a": 2.921, "b": 4.165, "c": 7.194}, "sites": [["Ti", "1a", 0, 0, 0], ["Ti", "1b", 0, 0.5, 0.4931], ["Ni", "1c", 0.5, 0, 0.3256], ["Ga", "1c", 0.5, 0, 0.649], ["Ga", "1d", 0.5, 0.5, 0.1744], ["Ga", "1d", 0.5, 0.5, 0.8315]], "relaxed_in": "r²SCAN", "starting_structure": "a calculated one from the Alexandria database"}, "values": {"mean_charges_e": {"Ti": 1.23, "Ni": -0.75, "Ga": -0.57}, "charges_of_unlike_sites_e": {"Ti1": 1.2, "Ti2": 1.26, "Ga1": -0.51, "Ga2": -0.5, "Ga3": -0.7}, "mean_basin_volumes_Å3": {"Ti": 11.1, "Ni": 15.1, "Ga": 16.7}}, "ground_state": {"method": "r²SCAN", "program": "our DFT code", "energy_above_hull_meV_per_atom": 74, "magnetic_order": "none"}, "run_times": {"this_property": ["Our DFT code, r²SCAN single point with Bader charges (6 atoms, 960 k-points): 26 s on 4 vCPUs (AMD EPYC)."]}}